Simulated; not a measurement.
{"formula": "Ba7Nb(BO3)6", "space_group": "R-3", "property": "surface energy and band edges", "of": {"face": "(3 -2 -1 2)", "termination": "O, with 2 O at 0.14 Å beneath it as cut"}, "method": {"name": "r²SCAN on a slab, with HSE06 for the band edges that are marked so", "program": "dft", "known_error": "Magnets with a gap are untested, and on ten faces of other crystals ionisation energies were on average 0.8 eV too low in r²SCAN and 0.4 eV off in HSE06, and up to 1.7 and 1.1 too low."}, "notes": ["The slab was started in the crystal's magnetic order, and no other was tried at the face.", "The band edges are the crystal's own, and leave out the face's states in the gap.", "The moments are sizes, for each element's outermost atoms, however deep those lie. Each is within a sphere whose radius is about 0.4 of its atom's shortest bond, so a change in that bond at the face changes the value by that alone.", "The cut breaks 13.4 Ba–O (2.62 to 3.15 Å) and 2.7 B–O (1.42 Å) bonds per nm², for the two new faces together.", "The slab's atoms weren't shaken in DFT, so any distortion that orders the orbitals at the face may have been missed. In our tests with a U on six faces whose ions have a choice of orbitals, shaking lowered two surface energies, by 12 and 23%.", "The slab is bare and stoichiometric. A learned potential (PET-OMat) chose its cut and starting positions, from which r²SCAN relaxed it, with its middle held. A reconstruction may have been missed.", "The remaining notes are on the crystal's structure and ground state.", "r²SCAN can choose the wrong magnetic order, or give one to a crystal that really has none."], "caution": "Some of these results are doubtful; see the notes after them.", "structure": {"cell": {"a": 13.136, "c": 9.599}, "sites": [["Ba", "3a", 0, 0, 0], ["Ba", "18f", 0.0384, 0.4677, 0.3057], ["Nb", "3b", 0, 0, 0.5], ["B", "18f", 0.0582, 0.1936, 0.2513], ["O", "18f", -0.0043, 0.7468, 0.7949], ["O", "18f", 0.0377, 0.1502, 0.3899], ["O", "18f", 0.0417, 0.8656, 0.1717]], "relaxed_in": "r²SCAN", "starting_structure": "a guess, made by putting other elements into another crystal's structure, and relaxing or resizing it with learned potentials", "slab": {"atoms": 192, "thickness_A": 19.2, "surface_cell": {"a": 9.92, "b": 15.5, "gamma": 103.9}}}, "values": {"surface_energy_J_per_m2": 0.71, "ionisation_energy_eV": 2.74, "electron_affinity_eV": 1.87, "ionisation_energy_hse06_eV": 3.59, "electron_affinity_hse06_eV": 1.4, "gap_at_face_eV": 0.35, "filled_surface_states_above_valence_top_eV": 0.41, "empty_surface_states_below_conduction_bottom_eV": 0.11, "tensile_surface_stress_averaged_over_directions_N_per_m": 0.0, "outer_atoms_move_out_from_slab_middle_A": {"O": -0.09}, "moment_within_spheres_of_topmost_atoms_μB": {"Nb": 0.0}, "their_moment_within_spheres_in_the_crystal_μB": {"Nb": 0.51}}, "ground_state": {"method": "r²SCAN", "program": "dft", "energy_above_hull_meV_per_atom": 9, "magnetic_order": "ferromagnetic", "kind_of_order_is_decided_in_this_method": false}, "notes_on_the_results": {"notes": ["The surface stress isn't converged with thickness: a thinner slab gives -0.2 N/m.", "The remaining notes are on the crystal's structure and ground state.", "The magnetic order is undecided, since the lowest states are too close to rank with confidence. The spins lie 8.2 Å or more apart and hardly couple, so they would be paramagnetic at all but the lowest temperatures.", "Without a U, the gap in r²SCAN of a compound with moments on an open d shell can be several times too narrow."]}, "run_times": {"this_property": ["The learned potential PET-OMat, first guess at the structure, which DFT may not use (32 atoms): 17 s on 4 vCPUs (Intel Xeon).", "The learned potential PET-OMat, screening and relaxations of candidate slabs, 7 runs: from 11 s (at most 96 atoms) to 16 min (at most 200 atoms, 8 faces) on 16 vCPUs (AMD EPYC), summing to 44 min.", "r²SCAN single point, 18 runs (spin-polarised): from 15 s (32 atoms, 81 k-points) to 14 min (96 atoms, 49 k-points, cell with vacuum) on 16 vCPUs, summing to 73 min.", "r²SCAN single point, 2 runs (160 atoms, 36 k-points, spin-polarised, cell with vacuum): 18 to 21 min each on 32 vCPUs (Intel Xeon).", "r²SCAN relaxation in a fixed cell, 7 runs (spin-polarised, cell with vacuum): from 5.3 min (160 atoms, 6 k-points, 10 steps) to 8.4 min (192 atoms, 6 k-points, 8 steps) on 16 vCPUs (AMD EPYC), summing to 46 min.", "r²SCAN single point with band energies, 4 runs (spin-polarised): from 8 s (32 atoms, 3×3×3 k-mesh, bands at 1 k-point) to 19 min (192 atoms, 6 k-points, bands at 14 k-points, cell with vacuum) on 16 vCPUs, summing to 26 min.", "HSE06 single point with band energies (32 atoms, 3×3×3 k-mesh, bands at 3 k-points, spin-polarised): 91 s on 16 vCPUs (AMD EPYC).", "HSE06 single point, 2 runs (4 k-points, spin-polarised, cell with vacuum): 13 min (96 atoms) and 25 min (128 atoms) on 16 vCPUs (AMD EPYC).", "Together these used 82 vCPU-hours.", "These runs were for 6 cuts of its faces together."]}}